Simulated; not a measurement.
{"formula": "PbTeO3", "space_group": "P4_1", "property": "point defect", "of": {"defect": "Tl on Pb's site"}, "method": {"name": "r²SCAN supercell at one k-point, searched from several starting structures in PBEsol, corrected for its size, and set against HSE06's band edges", "program": "VASP 6.6.1, with our DFT code for the band edges and the permittivity, and pydefect 0.10.1 for the correction", "known_error": "Twenty-four acceptors' levels were 0.26 eV from measured ones on average, and mostly too deep; formation energies were 0.5 eV off for Schottky and Frenkel pairs, nearly all in halides, and a like calculation of neutral oxygen vacancies was 0.8 eV off."}, "notes": ["Charges from +1 to −1 were calculated, in a supercell of 80 atoms whose images lie 10.7 Å apart. There, at one mean-value k-point, away from Γ, VASP relaxed nine defect structures with PBEsol, and then, with r²SCAN, the best at each charge that the defect held. A relaxation stops, often at its first step in the second functional, once it is predicted to gain under 4 meV more in the first or 8 meV in the second, and that gain is counted. One that runs out of steps may have up to 50 meV left. The size correction (after Kumagai and Oba) uses a static permittivity of 22 to 28 by axis.", "Spin–orbit coupling is left out, and could move a level in the 6p shell of Tl by half an eV or more, though hardly one in its 6s shell.", "Only the nearest neighbours are listed, so longer bonds may be left out. In such a compound of Pb, HSE06's gap may be too wide as well as too narrow, and the levels' depths err with it. The edges' error also passes into the formation energies of charged states, and of those with a shallow or localised carrier.", "The remaining notes are on the crystal's structure and ground state.", "The gap in r²SCAN is typically 20 to 30% too narrow, by our tests.", "With spin–orbit coupling a gap in r²SCAN is usually too narrow, so it needn't be nearer the real one than the gap without."], "structure": {"cell": {"a": 5.363, "c": 11.998}, "sites": [["Pb", "4a", 0.2442, 0.2441, 0], ["Te", "4a", 0.2497, 0.2562, 0.4913], ["O", "4a", 0.018, 0.6143, 0.3387], ["O", "4a", 0.0634, 0.8801, 0.9521], ["O", "4a", 0.1215, 0.4773, 0.5976]], "relaxed_in": "r²SCAN", "starting_structure": "a calculated one from the Materials Project"}, "values": {"host_band_gap_eV": 3.82, "stable_charges": [1, -1], "transition_levels": [{"charges": "+1/-1", "above_valence_band_eV": 1.33, "below_conduction_band_eV": 2.49}], "formation_energy_with_fermi_level_at_valence_band_top_eV": {"+1": -0.31, "0": 1.18, "-1": 2.35}, "formation_energy_with_fermi_level_in_mid_gap_eV": 0.44, "growth_for_these_energies": {"favours_the_defect": "most", "chemical_potentials_from_elements_at_0_K_eV": {"Tl": -0.65, "Pb": -1.45}, "in_equilibrium_with": ["solid Pb₂Te₃O₈ from the Materials Project", "solid Pb₂TeO₅ from the Materials Project", "solid Tl₂TeO₃ from the Materials Project"]}, "capture_of_a_carrier": {"charge_before": 0, "captures": "electron", "zero_phonon_line_eV": 2.65, "relaxation_energy_eV": 0.99, "mean_phonon_energy_meV": 43, "huang_rhys_factor": null, "classical_barrier_to_nonradiative_capture_eV": 0.7, "emission_peak_if_radiative_eV": 1.66, "emission_width_at_300_K_eV": 0.59}}, "ground_state": {"method": "r²SCAN", "program": "our DFT code", "energy_above_hull_meV_per_atom": 0, "magnetic_order": "none"}, "notes_on_the_results": {"notes": ["Aligned by the mean electrostatic potential, HSE06's valence-band top lies 0.46 eV below r²SCAN's, and its conduction-band bottom 0.20 eV above r²SCAN's, whose gap is 3.16 eV with the supercell's settings. These values leave out spin–orbit coupling, which narrows the ground state's gap by 0.19 eV. Unless it is said below, a deep level stays put while those edges move, so its depth changes by that edge's shift.", "The level (+1/−1) takes more than one electron at once (negative U), and there the charge 0 lies 0.16 eV higher.", "At a charge of −1, it has 6 O at 2.49 to 2.88 Å, where Pb had 6 O at 2.25 to 2.73 Å, and lies 0.3 Å off the site. At a charge of +1, it has 6 O at 2.17 to 2.53 Å, where Pb had 6 O at 2.25 to 2.73 Å, and lies 0.3 Å off the site.", "At a charge of 0 the defect can capture an electron from the conduction-band bottom, which frees 2.65 eV. The atoms then move, by 6.9 amu^½ Å in mass-weighted distance, and give 0.99 eV to phonons, so the emission peaks at 1.66 eV. Of that relaxation, 0.27 eV is the correction for the cell's size, mostly for the ions' polarisation beyond it. The motion and its forces are only those within the cell. By the forces that set off that motion, the phonons' mean energy is 43 meV, and so the Huang–Rhys factor is 23. That makes the band 0.49 eV wide at half its height in the cold, and 0.59 eV at 300 K. The two states' parabolas cross 0.70 eV up, which is the classical barrier to capture without light. Any error in HSE06's gap passes into these energies. This capture is at the level (0/−1), 1.17 eV above the valence-band top and 2.65 eV below the conduction-band bottom. That isn't among the levels above, since the state at a charge of 0 misses being stable by 0.16 eV where it comes nearest. In that state, with one unpaired electron and 39% of the atoms' spin on one Tl, it has 6 O at 2.28 to 2.65 Å, where Pb had 6 O at 2.25 to 2.73 Å. Stiff modes rule the phonons' mean energy, and far softer ones the atoms' motion, so that Huang–Rhys factor can't be trusted. The electron is taken from its band's edge, though by this method it first traps itself in this crystal, by 0.45 eV, which would lower the zero-phonon line by as much. In our tests in GaN, this method's emission peaks were 0.15 to 0.9 eV too low.", "O₂ is taken as no richer than at 1000 K and 1 bar, and all else is at 0 K. With the Fermi level less than 0.31 eV above the valence-band top, or less than 1.47 eV below the conduction-band bottom, its energy is below zero, so it would form until it had pushed the Fermi level back."]}, "run_times": {"this_property": ["Our DFT code, r²SCAN single point (20 atoms, 36 k-points): 16 s on 4 vCPUs (Intel Xeon 6975P-C).", "Our DFT code, HSE06 single point with band energies (20 atoms, 16 k-points, bands at 3 k-points): 86 s on 16 vCPUs (Intel Xeon).", "Our DFT code, r²SCAN single point with band energies (20 atoms, 64 k-points, bands at 4 k-points): 12 s on 4 vCPUs (AMD EPYC 9R45).", "Our DFT code, r²SCAN DFPT Γ-point phonons, permittivity and Born charges with their ground state (20 atoms, 36 k-points, further k-points of its own for the field's response): 4.5 min on 4 vCPUs (Intel Xeon Platinum 8375C).", "pydefect, finite-size charge corrections, 10 runs: 2 to 3 s each on 4 vCPUs (AMD EPYC), summing to 22 s.", "Its runs, timed or not, include those on the perfect crystal, and any on an element, but not those behind its hull of competing phases."]}}